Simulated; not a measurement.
{"formula": "Mn4Ir2GaSi", "space_group": "P-4m2", "property": "electric field gradients and quadrupole couplings", "method": {"name": "r²SCAN", "program": "dft", "known_error": "These runs use the DFT code's usual PAW data, as the ground state did."}, "notes": ["The gradients are for atoms at rest. Vzz is the tensor's principal value of largest size. A coupling is the size of eQVzz/h, for the isotope's tabulated quadrupole moment Q (Stone, IAEA, INDC(NDS)-0833, 2021). A site's number counts its element's sites in the structure's order.", "Spin–orbit coupling is left out, which can move the gradients at and beside Ir. In our tests it moved some heavy elements' by next to nothing, and Bi's in Bi₂Se₃ by over half.", "The gradients are those of the magnetic state, whose order, uneven filling of the orbitals or slight distortion can give a site a gradient or an asymmetry that the structure's symmetry forbids. Where it makes a site's atoms differ, the largest is given. An NQR line leaves out the hyperfine field of that order, which would split it.", "The remaining notes are on the crystal's structure and ground state.", "r²SCAN can give a metal moments that are too large, or that the real one lacks, and can choose the wrong order.", "r²SCAN's large moments on Mn made several metals' volumes over 5% too large in our tests."], "caution": "The crystal's structure or ground state is in some doubt; see the notes after the results.", "structure": {"cell": {"a": 3.839, "c": 7.284}, "sites": [["Mn", "1a", 0, 0, 0], ["Mn", "1c", 0.5, 0.5, 0.5], ["Mn", "2g", 0, 0.5, 0.2529], ["Ir", "2g", 0, 0.5, 0.7399], ["Ga", "1b", 0.5, 0.5, 0], ["Si", "1d", 0, 0, 0.5]], "relaxed_in": "r²SCAN", "starting_structure": "a calculated one from the Open Quantum Materials Database"}, "values": {"sites": {"Mn1": {"Vzz_1e21_V_per_m2": -2.08, "asymmetry": 0.0, "isotope": "55Mn", "quadrupole_coupling_size_MHz": 16.6, "highest_NQR_line_MHz": 4.99}, "Mn2": {"Vzz_1e21_V_per_m2": -3.18, "asymmetry": 0.0, "isotope": "55Mn", "quadrupole_coupling_size_MHz": 25.4, "highest_NQR_line_MHz": 7.61}, "Mn3": {"Vzz_1e21_V_per_m2": 4.95, "asymmetry": 0.08, "isotope": "55Mn", "quadrupole_coupling_size_MHz": 39.5, "highest_NQR_line_MHz": 11.8}, "Ir": {"Vzz_1e21_V_per_m2": 6.1, "asymmetry": 0.61, "Vzz_axis": "along c", "isotope": "191Ir", "quadrupole_coupling_size_MHz": 120, "highest_NQR_line_MHz": 63.7}, "Ga": {"Vzz_1e21_V_per_m2": -1.4, "asymmetry": 0.0, "isotope": "69Ga", "quadrupole_coupling_size_MHz": 5.77, "highest_NQR_line_MHz": 2.89}, "Si": {"Vzz_1e21_V_per_m2": -0.42, "asymmetry": 0.0}}}, "ground_state": {"method": "r²SCAN", "program": "dft", "energy_above_hull_meV_per_atom": 4, "magnetic_order": "ferrimagnetic"}, "notes_on_the_results": {"notes": ["By Löwdin's projections in the DFT code, Ir's d orbitals hold 8.14 electrons, and dxy + dx²−y² − (dxz + dyz)/2 − dz² is +0.05, with z along the axis of Vzz. These counts move charge from anions to cations, so they compare only between sites with like neighbours, and to about 0.03 electron. A positive imbalance makes Vzz more positive, but uneven p orbitals, which aren't counted, often outweigh it.", "The gradient at Ir is less sure than the known error says.", "At Mn1, Mn2, Mn3, Ga and Si, a coarser mesh of k-points may change the gradient by up to a quarter, or by 0.04 × 10²¹ V/m² where it is small.", "The remaining notes are on the crystal's structure and ground state.", "The crystal's relaxation moved far from the starting structure."]}, "run_times": {"this_property": ["r²SCAN single point with electric field gradients (8 atoms, 3,600 k-points, spin-polarised): 68 s on 16 vCPUs (Intel Xeon).", "r²SCAN single point with electric field gradients on a coarser k-mesh as a check (8 atoms, 1,728 k-points, spin-polarised): 94 s on 4 vCPUs (Intel Xeon).", "r²SCAN single point (8 atoms, 810 k-points, spin-polarised): 98 s on 4 vCPUs (AMD EPYC).", "Together these used 31 vCPU-minutes."]}}